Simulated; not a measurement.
{"formula": "HfFe4Si2", "space_group": "Pnnm", "property": "magnetic moments under pressure", "method": {"name": "r²SCAN, from cells of slightly less and more volume with the shape and atoms relaxed, at 0 K", "program": "dft", "known_error": "In our tests of r²SCAN on three strongly magnetic metals, the net moment's fall with pressure was within 12% of the measured one in two of them, but three times too small in YFe₂, and in 29 crystals whose d ln m/d ln V was 1 or more, another meta-GGA found no magnetic order in half, and typically differed by a factor of two in the rest."}, "notes": ["The values leave out spin–orbit coupling.", "The remaining notes are on the crystal's structure and ground state.", "r²SCAN puts the magnetic metals Cr, Fe and Co too low in energy beside many of their compounds, so one that has been made can seem unstable, most of all where that element is among its competing phases.", "r²SCAN can give a metal moments that are too large, or that the real one lacks, and can choose the wrong order."], "caution": "The crystal's structure or ground state is in some doubt; see the notes after the results.", "structure": {"cell": {"a": 6.537, "b": 7.224, "c": 3.85}, "sites": [["Hf", "2a", 0, 0, 0], ["Fe", "4g", 0.1515, 0.3914, 0], ["Fe", "4g", 0.4217, 0.1519, 0], ["Si", "4g", 0.2673, 0.6992, 0]], "relaxed_in": "r²SCAN", "starting_structure": "a calculated one, made by putting other elements into a structure from the Materials Project or the Crystallography Open Database and relaxing it with the learned potential PET-OMat"}, "values": {"log_moment_slope_with_log_volume": 1.28, "hydrostatic_bulk_modulus_GPa": 164}, "ground_state": {"method": "r²SCAN", "program": "dft", "energy_above_hull_meV_per_atom": 42, "magnetic_order": "antiferromagnetic", "kind_of_order_is_decided_in_this_method": false}, "notes_on_the_results": {"notes": ["With 2% less and more volume (steps of 0.02 in ln V), and the shape and atoms relaxed, in the same magnetic order, the pressure changes by +3.42 and −3.13 GPa, which is a bulk modulus of 164 GPa. Each 1% of volume changes a by 0.18%, b by 0.43% and c by 0.39%.", "The integral of the spin density's size, which is 1.40 μB per atom, changes by −2.61% when squeezed and by +2.51% when stretched, so d ln m/d ln V is 1.28.", "The remaining notes are on the crystal's structure and ground state.", "The crystal's relaxation began in space group P4_2/mnm with 14 atoms in the primitive cell, and didn't keep that symmetry.", "The magnetic order is undecided, since the lowest states are too close to rank with confidence.", "Against the structure on which the magnetic orders were first compared, the lowest one's relaxation strains the crystal by up to 5.7% and shifts atoms by up to 0.17 Å."]}, "run_times": {"this_property": ["r²SCAN relaxation in a fixed cell, 8 runs (14 atoms, 500 k-points, spin-polarised): from 52 s to 2.6 min (both of those: 2 steps) on 16 vCPUs, summing to 12 min."]}}